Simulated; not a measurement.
{"material": "amorphous SiO₂/largely crystalline HfO₂ with an oxide layer of 50% Ba and 50% La, at 3.6×10¹⁴ cations/cm²", "family": "thinner and thicker dipole layers between amorphous silica and largely crystalline hafnia", "design": {"dopant": "La", "codopant": "Ba", "share": 50, "cations": 4}, "added_cations_1e14_per_cm2": {"Ba": 1.81, "La": 1.81}, "method": "Learned potentials made this structure. NEP89 quenched the two films, and PET-MAD relaxed them, and then, with every mass set to 25 u, melted the middle of the stack at 5000 K, held it at 3200 K for 4.5 ps, cooled it to 1400 K in 9 ps and then to 100 K, and relaxed it. r²SCAN at 500 eV (PAW, Γ point, dipole correction) then relaxed it for up to 12 steps, towards 0.12 eV/Å. Atoms tagged 0 stayed where the potentials put them, and those tagged 2 moved as one body. The undoped stacks' and crystalline oxides' values were calculated beforehand in the DFT code, with the same PAW files. A threshold shift is the vacuum step of a blank, which is the same stack with a layer of HfO₂, less this stack's. The blank's layer has as many cations as this one. What HSE06 adds to the blank is taken from a blank with eight. No cell was tested for whether bonds still join the silica to the hafnia.", "check_against_measurements": "At this dose the method failed its check. With La, Al and Y, mean shifts from the blank were 0.165 V off, where predicting no shift gives 0.166, though the three came out in the measured order. From the stack with no layer, which wasn't the check's zero, they were 0.05 V off. The measured values were interpolated or scaled from other doses, and the other elements and quantities are unchecked at this one. No measured shift was compared for Ba. Measured with La alone, in other stacks: −55 mV for each 10¹⁴/cm² (Suarez-Segovia et al., IEEE Electron Device Letters), and −0.35 V from a cap of unknown dose (Sato et al., VLSI Symposium 2008).", "limits": "There is no silicon channel, gate metal or fixed charge, and the layer was put at the interface by hand. The potentials have no explicit long-range electrostatics. PET-MAD's energies favour large dipoles more than r²SCAN's do, so it probably exaggerates differences between layers. The slab's free faces can set its gap. The melt's height is fixed by an assumed volume for each oxide, which the added thickness mostly repeats.", "note": "This is one small glass. Its step scatters from glass to glass by 0.6 to 1.2 V, depending on the layer, so only the mean of many is a prediction. A state's shares are as the DFT code divides it among the atoms, and another division would give other shares.", "zero_of_the_shifts": "The blank only adds HfO₂ to HfO₂, which should shift nothing, yet its vacuum step lies 0.21 ± 0.05 V from that of the stack with no layer, for an unknown cause. So the zero of these shifts is unsure by about that much, and those from the blank were mostly more negative than the measured ones.", "threshold_shift_of_all_cells_V": {"mean": -0.642, "standard_error": 0.069, "cells": 128, "mean_from_the_stack_with_no_layer": -0.429}, "r2SCAN": {"vacuum_step_hafnia_less_silica_eV": -2.166, "slab_gap_eV": 3.418, "highest_filled_state_shares": {"Si": 0.03, "O": 0.92, "Hf": 0.01, "La": 0.04, "Ba": 0.0}, "lowest_empty_state_shares": {"Si": 0.0, "O": 0.41, "Hf": 0.59, "La": 0.0, "Ba": 0.0}, "threshold_shift_V": 0.473, "largest_force_left_eV_per_angstrom": 0.097, "dopants": {"Ba": {"effective_coordination_number": 7.09, "oxygen_bond_angstrom": 2.78, "share_of_its_oxygens_on_Si": 0.6, "share_of_its_oxygens_on_Hf": 0.53}, "La": {"effective_coordination_number": 4.66, "oxygen_bond_angstrom": 2.366, "share_of_its_oxygens_on_Si": 0.64, "share_of_its_oxygens_on_Hf": 0.45}}, "Si_O_Si_bridges": 43, "oxygens_on_one_Si": 9, "O_O_bonds": 0}, "structure_from_the_learned_potentials": {"cell_angstrom": [10.5, 10.5, 28.0], "elements": "Si Si O O O Si O Si Si O O Si O O Si O O O O O O Si O O Si Si Si Si O O O Si O O O O Si O Si O O O O O Si O O O Si O O Si O Si O O Si O O O Si O Si O O O O O Si O Si O Hf O Hf O O O O O O O O O Hf Hf Hf Hf O O O O O O O Hf Hf Hf O O O O O Hf Hf O O O O Hf O Hf O O O Hf O Hf Hf O Hf O O Hf O O O O Hf Hf Hf O Hf O O O O O Hf O Hf O O O O La O O O Ba La Ba O", "tags": "110100111011100001001011010000100110001000000011011111000101111100111011111111111121212121222112112221222221222212122122121212212121112121111222111111111", "positions_angstrom": [[2.068, 5.86, 11.582], [5.746, 7.535, 9.442], [6.332, 1.3, 5.123], [2.826, 4.624, 12.319], [5.314, 8.679, 8.33], [4.929, 1.329, 5.976], [5.789, 10.116, 15.481], [8.276, 3.295, 10.381], [2.008, 8.608, 12.799], [9.841, 3.925, 6.85], [1.411, 0.807, 10.321], [9.73, 9.586, 12.625], [0.977, 3.057, 11.512], [1.359, 10.039, 5.369], [8.41, 9.022, 7.317], [3.289, 8.158, 5.55], [5.456, 6.79, 6.346], [8.987, 4.548, 11.148], [3.045, 9.826, 7.562], [9.927, 9.384, 6.888], [4.534, 6.593, 9.938], [8.284, 3.799, 7.312], [8.991, 7.192, 10.762], [4.28, 7.892, 15.593], [10.483, 0.13, 6.015], [9.369, 5.973, 11.795], [7.74, 1.018, 5.897], [6.879, 6.454, 7.041], [4.402, 2.863, 6.057], [0.426, 1.409, 6.885], [0.572, 8.864, 12.078], [3.821, 6.833, 6.329], [3.861, 0.31, 5.286], [8.098, 0.62, 14.737], [9.328, 2.015, 10.436], [8.003, 7.577, 6.712], [0.567, 2.962, 7.276], [3.082, 6.84, 7.807], [0.441, 2.151, 10.288], [7.867, 2.301, 6.884], [8.279, 9.181, 8.909], [9.19, 0.723, 5.144], [6.716, 6.516, 8.66], [3.444, 5.372, 5.702], [4.472, 10.071, 8.336], [1.948, 3.514, 6.702], [10.128, 0.606, 13.132], [3.298, 1.9, 11.798], [2.856, 9.693, 5.932], [0.503, 5.92, 11.999], [3.993, 0.052, 9.849], [3.453, 5.819, 8.992], [6.565, 8.23, 10.639], [9.498, 1.489, 14.341], [8.104, 3.951, 8.903], [0.556, 2.949, 8.894], [3.469, 4.04, 6.652], [2.888, 9.892, 12.196], [7.447, 10.14, 6.679], [9.181, 8.735, 13.856], [6.535, 0.821, 14.83], [2.185, 5.35, 18.745], [2.306, 3.065, 12.457], [1.985, 2.807, 13.992], [3.98, 4.497, 8.157], [5.157, 0.792, 7.51], [2.201, 5.615, 9.982], [8.641, 9.703, 11.436], [2.899, 0.52, 10.981], [7.414, 4.981, 6.616], [8.162, 8.55, 10.419], [8.711, 5.92, 13.248], [7.472, 3.857, 18.713], [1.888, 8.631, 14.429], [7.578, 10.184, 19.037], [7.706, 9.026, 17.386], [2.376, 0.282, 19.29], [5.807, 2.021, 14.202], [1.777, 8.041, 19.006], [2.661, 7.25, 12.178], [5.912, 2.812, 19.283], [9.464, 0.383, 18.41], [2.409, 9.561, 22.869], [6.22, 8.415, 19.251], [2.407, 2.877, 21.343], [2.597, 3.788, 17.274], [5.907, 8.126, 21.349], [7.601, 7.03, 18.501], [4.157, 6.722, 20.863], [10.274, 1.135, 15.734], [9.409, 9.557, 22.873], [7.657, 9.244, 21.056], [2.407, 1.501, 22.816], [9.434, 8.153, 19.222], [4.095, 7.177, 17.956], [4.159, 0.212, 22.44], [2.51, 8.038, 16.714], [9.74, 2.263, 17.403], [2.408, 6.751, 22.818], [0.658, 9.244, 21.053], [0.66, 6.724, 20.862], [9.156, 3.01, 14.115], [0.657, 3.994, 21.05], [5.908, 2.878, 21.343], [7.659, 0.21, 22.442], [2.405, 4.309, 22.87], [7.656, 6.724, 20.862], [2.83, 2.912, 19.15], [4.156, 1.473, 20.859], [7.658, 5.461, 22.442], [0.66, 1.472, 20.857], [9.408, 2.877, 21.343], [9.008, 5.569, 18.459], [5.909, 4.306, 22.872], [6.5, 6.885, 16.803], [4.157, 5.461, 22.444], [7.659, 1.473, 20.858], [4.779, 5.926, 15.862], [0.658, 5.46, 22.441], [9.408, 6.748, 22.816], [0.791, 9.853, 18.912], [4.158, 3.995, 21.055], [6.317, 5.541, 19.103], [9.408, 8.127, 21.347], [3.704, 9.721, 17.314], [4.161, 9.247, 21.052], [9.408, 1.497, 22.812], [0.611, 3.622, 17.007], [2.409, 8.127, 21.346], [5.475, 8.82, 17.084], [0.659, 0.212, 22.439], [4.596, 4.51, 17.399], [4.252, 5.575, 19.055], [1.135, 9.607, 16.975], [5.907, 9.555, 22.877], [0.538, 7.045, 16.82], [9.408, 4.307, 22.87], [9.221, 2.96, 19.264], [3.972, 1.2, 18.604], [5.917, 0.327, 18.306], [0.451, 6.383, 18.69], [5.909, 1.495, 22.81], [7.658, 3.995, 21.053], [5.905, 6.746, 22.818], [7.978, 2.986, 16.982], [9.632, 9.036, 15.931], [6.958, 2.978, 11.198], [2.744, 5.555, 15.969], [5.534, 5.139, 14.336], [0.42, 5.033, 14.647], [7.106, 4.016, 13.243], [3.087, 0.629, 14.788], [3.456, 2.028, 16.86]]}, "structure_after_r2SCAN": {"cell_angstrom": [10.5, 10.5, 28.0], "elements": "Si Si O O O Si O Si Si O O Si O O Si O O O O O O Si O O Si Si Si Si O O O Si O O O O Si O Si O O O O O Si O O O Si O O Si O Si O O Si O O O Si O Si O O O O O Si O Si O Hf O Hf O O O O O O O O O Hf Hf Hf Hf O O O O O O O Hf Hf Hf O O O O O Hf Hf O O O O Hf O Hf O O O Hf O Hf Hf O Hf O O Hf O O O O Hf Hf Hf O Hf O O O O O Hf O Hf O O O O La O O O Ba La Ba O", "tags": "110100111011100001001011010000100110001000000011011111000101111100111011111111111121212121222112112221222221222212122122121212212121112121111222111111111", "positions_angstrom": [[2.096, 5.904, 11.568], [5.757, 7.541, 9.444], [6.332, 1.3, 5.123], [2.838, 4.662, 12.304], [5.314, 8.679, 8.33], [4.929, 1.329, 5.976], [5.891, 10.202, 15.388], [8.299, 3.297, 10.372], [2.064, 8.662, 12.772], [9.841, 3.925, 6.85], [1.432, 0.826, 10.319], [9.803, 9.614, 12.582], [0.988, 3.089, 11.488], [1.359, 10.039, 5.369], [8.41, 9.022, 7.317], [3.289, 8.158, 5.55], [5.456, 6.79, 6.346], [9.026, 4.556, 11.12], [3.045, 9.826, 7.562], [9.927, 9.384, 6.888], [4.548, 6.593, 9.94], [8.284, 3.799, 7.312], [9.026, 7.197, 10.698], [4.34, 8.012, 15.516], [10.483, 0.13, 6.015], [9.404, 5.993, 11.74], [7.74, 1.018, 5.897], [6.879, 6.454, 7.041], [4.402, 2.863, 6.057], [0.426, 1.409, 6.885], [0.64, 8.894, 12.025], [3.821, 6.833, 6.329], [3.861, 0.31, 5.286], [8.149, 0.721, 14.542], [9.339, 2.011, 10.437], [8.003, 7.577, 6.712], [0.567, 2.962, 7.276], [3.082, 6.84, 7.807], [0.45, 2.158, 10.286], [7.867, 2.301, 6.884], [8.279, 9.181, 8.909], [9.19, 0.723, 5.144], [6.716, 6.516, 8.66], [3.444, 5.372, 5.702], [4.472, 10.071, 8.336], [1.948, 3.514, 6.702], [10.227, 0.645, 13.053], [3.312, 1.947, 11.775], [2.856, 9.693, 5.932], [0.531, 5.964, 11.973], [4.012, 0.079, 9.84], [3.467, 5.824, 8.988], [6.587, 8.224, 10.646], [9.573, 1.577, 14.218], [8.104, 3.951, 8.903], [0.556, 2.949, 8.894], [3.469, 4.04, 6.652], [2.946, 9.937, 12.176], [7.447, 10.14, 6.679], [9.287, 8.772, 13.832], [6.597, 0.904, 14.701], [2.269, 5.47, 18.65], [2.31, 3.108, 12.43], [1.982, 2.846, 13.962], [3.98, 4.497, 8.157], [5.157, 0.792, 7.51], [2.21, 5.64, 9.973], [8.68, 9.701, 11.423], [2.924, 0.562, 10.963], [7.414, 4.981, 6.616], [8.18, 8.554, 10.41], [8.728, 5.98, 13.184], [7.562, 3.983, 18.635], [1.944, 8.727, 14.399], [7.681, 10.279, 18.956], [7.796, 9.128, 17.302], [2.506, 0.373, 19.258], [5.824, 2.118, 14.158], [1.857, 8.174, 18.936], [2.704, 7.284, 12.176], [6.014, 2.929, 19.205], [9.559, 0.499, 18.334], [2.51, 9.67, 22.789], [6.328, 8.523, 19.181], [2.508, 2.986, 21.263], [2.682, 3.887, 17.189], [6.008, 8.235, 21.269], [7.684, 7.14, 18.408], [4.258, 6.831, 20.783], [10.282, 1.228, 15.649], [9.51, 9.666, 22.794], [7.758, 9.353, 20.976], [2.508, 1.61, 22.736], [9.521, 8.286, 19.155], [4.168, 7.308, 17.875], [4.26, 0.32, 22.361], [2.594, 8.214, 16.645], [9.805, 2.376, 17.317], [2.509, 6.86, 22.739], [0.759, 9.353, 20.973], [0.762, 6.832, 20.782], [9.25, 3.098, 13.986], [0.758, 4.103, 20.971], [6.009, 2.987, 21.264], [7.76, 0.319, 22.362], [2.506, 4.418, 22.79], [7.757, 6.833, 20.783], [2.922, 3.021, 19.076], [4.258, 1.582, 20.78], [7.759, 5.57, 22.362], [0.761, 1.581, 20.778], [9.509, 2.986, 21.263], [9.107, 5.701, 18.37], [6.01, 4.414, 22.792], [6.556, 6.988, 16.724], [4.258, 5.57, 22.364], [7.76, 1.582, 20.779], [4.816, 6.034, 15.77], [0.76, 5.569, 22.361], [9.509, 6.857, 22.736], [0.895, 10.001, 18.861], [4.259, 4.104, 20.975], [6.406, 5.667, 19.026], [9.509, 8.236, 21.267], [3.817, 9.855, 17.253], [4.262, 9.356, 20.972], [9.509, 1.606, 22.732], [0.69, 3.704, 16.932], [2.51, 8.236, 21.266], [5.571, 8.922, 16.99], [0.76, 0.32, 22.359], [4.684, 4.625, 17.325], [4.337, 5.706, 18.957], [1.253, 9.794, 16.928], [6.008, 9.664, 22.798], [0.644, 7.204, 16.759], [9.51, 4.416, 22.79], [9.31, 3.075, 19.18], [4.073, 1.307, 18.523], [6.028, 0.434, 18.241], [0.554, 6.516, 18.609], [6.01, 1.604, 22.731], [7.76, 4.104, 20.973], [6.006, 6.855, 22.738], [8.069, 3.132, 16.899], [9.741, 9.203, 15.884], [6.974, 3.006, 11.185], [2.806, 5.592, 15.872], [5.547, 5.249, 14.24], [0.44, 5.131, 14.61], [7.141, 4.12, 13.172], [3.217, 0.74, 14.705], [3.547, 2.128, 16.784]]}, "run_times": ["melt and quench of 2 cells with the learned potential PET-MAD, 64 runs (153 atoms): 1,863 to 4,908 s each on 4 vCPUs (AMD EPYC, Intel Xeon).", "r²SCAN relaxation, 128 runs (153 atoms): 119 to 816 s each on 16 vCPUs (AMD EPYC, Intel Xeon).", "HSE06 single point, 4 runs (153 atoms): 329 to 444 s each on 16 vCPUs (AMD EPYC)."]}